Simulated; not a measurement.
{"formula": "C2H8CaN8O6", "space_group": "C2/c", "property": "effective masses", "method": {"name": "r²SCAN+rVV10 without spin–orbit coupling or phonons, as the bare bands' conductivity masses, averaged over each edge's carriers at 300 K", "program": "The DFT code and BoltzTraP2 26.3.1"}, "notes": ["A carrier's mass is the harmonic mean over directions.", "The distance to the next band is the least at one k-point, among the states within 0.1 eV of the edge.", "A density-of-states mass gives the effective density of states at 300 K, and can lie under the conductivity mass where a band isn't parabolic.", "Coordinates of k are in the reciprocal axes of the conventional cell.", "The remaining notes are on the crystal's structure and ground state.", "The gap in r²SCAN+rVV10 is typically 20 to 30% too narrow, by our tests."], "caution": "Some of these results are doubtful; see the notes after them.", "structure": {"cell": {"a": 11.479, "b": 5.586, "c": 15.054, "beta": 107.07}, "sites": [["Ca", "4e", 0, 0.0196, 0.25], ["C", "8f", 0.0341, 0.1049, 0.4969], ["O", "8f", 0.1031, 0.2273, 0.6576], ["O", "8f", 0.1457, 0.3192, 0.2546], ["O", "8f", 0.1635, 0.2062, 0.8481], ["N", "8f", 0.0515, 0.1987, 0.4202], ["N", "8f", 0.0921, 0.2461, 0.5697], ["N", "8f", 0.1186, 0.3937, 0.4471], ["N", "8f", 0.1437, 0.4264, 0.5366], ["H", "8f", 0.1294, 0.4671, 0.2189], ["H", "8f", 0.152, 0.3588, 0.8766], ["H", "8f", 0.2339, 0.1279, 0.8905], ["H", "8f", 0.2344, 0.3097, 0.2793]], "relaxed_in": "r²SCAN+rVV10", "starting_structure": "a calculated one from the Materials Cloud three-dimensional crystals database, as copied in the data set Massive Atomic Diversity"}, "values": {"electron_mass_mₑ": 20, "electron_masses_by_direction_mₑ": {"at 8° from a": 16, "along b": 17, "at 8° from the normal to the ab plane": 41}, "electron_density_of_states_mass_mₑ": 16, "effective_density_of_conduction_states_at_300_K_per_cm3": 1.6e+21, "conduction_bottom_at": "zone-boundary point k = (0.5, 0.5, 0)", "distance_to_the_next_conduction_band_eV": 0.0, "hole_mass_mₑ": 9.6, "hole_masses_by_direction_mₑ": {"along b": 6.4, "at 5° from the normal to the bc plane": 8.6, "at 5° from c": 25}, "hole_density_of_states_mass_mₑ": 6.5, "effective_density_of_valence_states_at_300_K_per_cm3": 4.2e+20, "valence_top_at": "Γ", "distance_to_the_next_valence_band_eV": 0.0}, "ground_state": {"method": "r²SCAN+rVV10", "program": "dft", "energy_above_hull_meV_per_atom": 331, "magnetic_order": "none"}, "notes_on_the_results": {"on_the_method": {"known_error": "We have no test on bands as narrow as its electrons' and holes', whose masses depend strongly on the functional, and whose real carriers often hop as small polarons."}}, "run_times": {"this_property": ["r²SCAN+rVV10 single point with band energies, 6 runs (50 atoms, 24 k-points): from 8 s (bands at 1 k-point) to 50 s (bands at 320 k-points) on 16 vCPUs (AMD EPYC), summing to 2.6 min.", "BoltzTraP2, band interpolation and Boltzmann transport (50 atoms, 7 bands, 225 irreducible k-points): 4 s on 4 vCPUs (AMD EPYC).", "Together these used 42 vCPU-minutes."]}}